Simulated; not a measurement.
{"reaction": "AlH2Br → AlH2 + Br", "what": "Loss of Br from bromodihydridoaluminium as a radical, in the gas", "about": "Each species is calculated as one uncharged molecule in vacuum, in its lowest form found, whatever its form in a real solid, liquid or vapour. Molecules are chosen to fill series, and some have never been made.", "series": ["Loss of Br from MH2Br as a radical, in the gas", "Loss of X from AlH2X as a radical, in the gas", "Loss of Br from AlBrZ2 as a radical, in the gas", "Loss of Br from AlBrₙH₃₋ₙ as a radical, in the gas"], "method": {"program": "The DFT code, in Gaussian basis sets, with all electrons and scalar relativity (X2C).", "structures": "Shapes, conformers and spins were searched with the learned potential OrbMol-v2. The lowest few of each spin were then relaxed in PBE0-D3(BJ), which also gave the harmonic vibrations. That used x2c-TZVPPall on C and H, and the energies' basis on other atoms.", "energies": "Single points on those structures, each with a search for lower electronic states, in x2c-TZVPPall (quadruple zeta from K on) with added diffuse functions, and with no counterpoise correction. Open shells are unrestricted, and so is a singlet where that lowers it. Each species has the spin that is lowest in ωB97M-V, which is the main method. ωB97M(2) is a double hybrid.", "CCSD(T)": "On restricted Hartree–Fock orbitals, in x2c-TZVPPall, plus MP2's change on going to x2c-QZVPPall with added diffuse functions. Hf to Hg instead have cc-pwCVTZ-PP and cc-pwCVQZ-PP, with core potentials. The valence is correlated, with any shells just under it, and the rest is frozen. It isn't extrapolated to a complete basis.", "thermal_terms": "An ideal gas at 1 bar, of rigid rotors with PBE0-D3(BJ)'s unscaled harmonic vibrations. The entropy of modes under about 100 cm⁻¹ is damped by Grimme's formula. Only one conformer counts, so entropies and free energies of floppy molecules are rough. All the methods share these terms, and the spin–orbit shift.", "charges_and_bond_orders": "Intrinsic charges and spin populations come from the DFT code's own form of intrinsic atomic orbitals, and bond orders are Wiberg–Mayer indices in similar orbitals.", "spin_orbit_coupling": "Only degenerate radicals' first-order lowering is counted, from their PBE0 orbitals, or for a free atom from the DFT code's built-in PBE atom."}, "check_against_measurements": "This reaction counts as unchecked, as the check had too few cases like it. On 36 measured main-group bond enthalpies (nearly all to H, halogens or alkyls, and none of them to Ga or In), ωB97M-V is off by a mean of 10 kJ/mol (3.1%), and passes the marks that were set beforehand.", "check_of_the_search": "Of 139 random reactions that were searched again, with 2.5 times the effort and other random starts, 0 of 263 species and 2 of 32 saddles came out over 4 kJ/mol lower. The largest fall in a barrier was 41 kJ/mol (13%). The reaction enthalpies moved by a mean of 0.1 kJ/mol (0.04%). That leaves out 1 whose repeat hadn't ended.", "products_less_reactants": {"enthalpy_at_298_K_kJ_per_mol": {"ωB97M-V": 431.9, "PBE0-D3(BJ)": 422.2, "r²SCAN-D4": 426.7, "ωB97M(2)": 435.2, "CCSD(T)": 432.3}, "agreement": "The 5 values agree on its sign. They span 13 kJ/mol, or 3% of ωB97M-V's.", "its_parts_kJ_per_mol": {"ωB97M-V electronic energy": 453.4, "spin–orbit shift": -15.4, "PBE0-D3(BJ) zero-point energy": -10.4, "heating to 298 K": 4.4}, "PBE0-D3(BJ)_entropy_at_298_K_J_per_mol_K": 124, "ωB97M-V_Gibbs_energy_at_1_bar_kJ_per_mol": {"298 K": 395, "500 K": 370, "700 K": 345}, "D3(BJ)_dispersion's_part_of_PBE0's_value_kJ_per_mol": 3.3}, "the_broken_bond_in_PBE0-D3(BJ)": {"ligand": "Br", "distances_Å": {"Al–Br": 2.252}, "bond_order": 1.05, "relaxed_force_constant_N_per_m": 211, "ligand's_intrinsic_charge_e": -0.31, "ligand's_Bader_charge_e": -0.8, "electronic_energy_to_part_the_unrelaxed_fragments_kJ_per_mol": 445, "their_relaxation_afterwards_kJ_per_mol": {"the rest": -2, "the ligand": 0}}, "ceilings_on_the_rate": {"method": "A rough ceiling, as no path was searched: the equilibrium constant, times the rate at which the two products would rejoin if every collision of hard spheres 5 Å across did so, and at most kT/h. A barrier to rejoining, a change of spin or the need to line up makes the real rate lower, perhaps by powers of ten. It's the forward rate alone, in the high-pressure limit, so a small molecule at a reactor's pressure can be far slower, and a surface far faster. The rates aren't checked against measurements, and an error of 10 kJ/mol changes one 8-fold at 300 °C. The methods share their entropies, whose error can be tenfold too, and isn't in the spread.", "200 °C": {"log10_of_the_rate_per_s": {"ωB97M-V": -31.3, "PBE0-D3(BJ)": -30.2, "r²SCAN-D4": -30.7, "ωB97M(2)": -31.6, "CCSD(T)": -31.3}, "spread_across_methods_in_powers_of_ten": 1.4, "in_ωB97M-V": {"set_by": "the products' parting", "ΔH_kJ_per_mol": 432, "log10_of_the_prefactor_of_exp(−ΔH/RT)_per_s": 16.4}}, "300 °C": {"log10_of_the_rate_per_s": {"ωB97M-V": -23.0, "PBE0-D3(BJ)": -22.1, "r²SCAN-D4": -22.5, "ωB97M(2)": -23.3, "CCSD(T)": -23.0}, "spread_across_methods_in_powers_of_ten": 1.2, "in_ωB97M-V": {"set_by": "the products' parting", "ΔH_kJ_per_mol": 432, "log10_of_the_prefactor_of_exp(−ΔH/RT)_per_s": 16.4}}, "400 °C": {"log10_of_the_rate_per_s": {"ωB97M-V": -17.2, "PBE0-D3(BJ)": -16.4, "r²SCAN-D4": -16.8, "ωB97M(2)": -17.4, "CCSD(T)": -17.2}, "spread_across_methods_in_powers_of_ten": 1.0, "in_ωB97M-V": {"set_by": "the products' parting", "ΔH_kJ_per_mol": 432, "log10_of_the_prefactor_of_exp(−ΔH/RT)_per_s": 16.4}}}, "species": [{"species": "AlH2Br", "name": "bromodihydridoaluminium", "formula": "H2AlBr", "spin": "singlet", "starts_relaxed": {"by the learned potential": 16, "by DFT, until clearly higher": 3}, "in_PBE0-D3(BJ)": {"bonds_to_the_centre": [{"ligand": "H", "count": 2, "distances_Å": {"Al–H": 1.574}, "bond_order": 0.9, "relaxed_force_constant_N_per_m": 220, "ligand's_intrinsic_charge_e": -0.23}, {"ligand": "Br", "count": 1, "distances_Å": {"Al–Br": 2.252}, "bond_order": 1.05, "relaxed_force_constant_N_per_m": 211, "ligand's_intrinsic_charge_e": -0.31}], "angles_degrees": {"Br–Al–H": [118], "H–Al–H": [125]}, "centre's_charge_e": {"intrinsic": 0.77, "Bader": 2.24}, "dipole_moment_D": 1.18, "highest_filled_level_eV": -8.26, "orbital_gap_eV": 6.51, "zero_point_energy_kJ_per_mol": 36.9, "entropy_at_298_K_J_per_mol_K": 265, "strongest_harmonic_infrared_bands_[cm⁻¹,km/mol]": [[484, 45], [588, 175], [767, 300], [1951, 96], [1969, 196]], "atoms_Å": "Al 0.000 0.000 0.000; H -0.291 -0.179 -1.537; H 1.069 0.984 0.606; Br -1.204 -1.245 1.440"}}, {"species": "AlH2", "name": "aluminium dihydride", "formula": "H2Al", "spin": "doublet", "⟨S²⟩_in_ωB97M-V": 0.751, "starts_relaxed": {"by the learned potential": 8, "by DFT, until clearly higher": 3}, "in_PBE0-D3(BJ)": {"bonds_to_the_centre": [{"ligand": "H", "count": 2, "distances_Å": {"Al–H": 1.601}, "bond_order": 0.94, "relaxed_force_constant_N_per_m": 193, "ligand's_intrinsic_charge_e": -0.22}], "angles_degrees": {"H–Al–H": [118]}, "centre's_charge_e": {"intrinsic": 0.43, "Bader": 1.45}, "centre's_intrinsic_spin_population": 0.88, "dipole_moment_D": 0.42, "highest_filled_level_eV": -5.61, "orbital_gap_eV": 3.4, "zero_point_energy_kJ_per_mol": 26.5, "entropy_at_298_K_J_per_mol_K": 214, "strongest_harmonic_infrared_bands_[cm⁻¹,km/mol]": [[760, 200], [1815, 93], [1857, 324]], "atoms_Å": "Al 0.000 0.000 0.000; H -0.313 0.909 1.281; H 1.532 -0.259 -0.386"}}, {"species": "Br", "name": "bromine atom", "formula": "Br", "smiles": "[Br]", "spin": "doublet", "⟨S²⟩_in_ωB97M-V": 0.752}], "run_times": ["search over shapes, conformers and spins, with the learned potential OrbMol-v2, 2 runs (3 to 4 atoms): 12 to 13 s each on 4 vCPUs (AMD EPYC, Intel Xeon).", "PBE0-D3(BJ) relaxations and vibrations, in the DFT code, 3 runs (1 to 4 atoms): 7 to 51 s each on 4 vCPUs (AMD EPYC, Intel Xeon).", "single points in four functionals, with PBE0's charges and bond orders, in the DFT code, 3 runs (1 to 4 atoms): 10 to 27 s each on 4 vCPUs (AMD EPYC, Intel Xeon).", "CCSD(T) in a triple-zeta basis, and MP2 in a quadruple-zeta one, in the DFT code, 3 runs (1 to 4 atoms): 4 to 10 s each on 4 vCPUs (AMD EPYC).", "PBE0-D3(BJ) single points of the two unrelaxed fragments, in the DFT code (3 atoms): 4 s on 4 vCPUs (AMD EPYC)."]}